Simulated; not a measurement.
{"formula": "Mn2P2O7", "space_group": "C2/m", "property": "relaxed structure and ground state", "method": {"name": "LDA", "program": "dft", "in_general": "The crystal is relaxed with density functional theory in a plane-wave PAW code, using LDA, the local density approximation, with spin. DFT starts from a learned potential's guess (PET-MAD or PET-OMat) where that lies near the starting structure, and from the starting structure too where the guess goes far. A few collinear magnetic orders are tried wherever a moment survives, and the relaxation keeps the starting symmetry unless such an order lowers it. All this is at 0 K, for perfectly ordered crystals, without zero-point energy, spin–orbit coupling, a Hubbard U or long-range dispersion forces.", "caveats": ["Its PAW files were made for PBE, and in tests two programs' LDA formation energies typically differed by 0.01 eV per atom, and by 0.02 in oxides."]}, "values": {"volume_Å3_per_atom": 10.92, "density_g_per_cm3": 3.92, "formation_energy_eV_per_atom": -2.15, "band_gap_eV": 1.95, "least_direct_gap_eV": 1.95, "magnetic_order": "antiferromagnetic", "net_spin_moment_μB_per_formula_unit": 0.0, "largest_atomic_spin_moment_μB": 4.02}, "structure": {"cell": {"a": 6.525, "b": 8.382, "c": 4.503, "beta": 102.66}, "sites": [["Mn", "4g", 0, 0.309, 0], ["P", "4i", 0.2192, 0, 0.4071], ["O", "2c", 0, 0, 0.5], ["O", "4i", 0.3784, 0, 0.7098], ["O", "8j", 0.2274, 0.1509, 0.2211]], "relaxed_in": "LDA", "starting_structure": "a calculated one from the Materials Project", "before_relaxation": {"space_group": "C2/m", "cell": {"a": 6.617, "b": 8.546, "c": 4.537, "beta": 102.53}, "sites": [["Mn", "4g", 0, 0.3089, 0], ["P", "4i", 0.2167, 0, 0.4089], ["O", "2c", 0, 0, 0.5], ["O", "4i", 0.3733, 0, 0.7079], ["O", "8j", 0.2259, 0.1477, 0.2252]]}}, "notes_on_the_results": {"notes": ["Relaxed Mn₂P₂O₇: space group C2/m, 11 atoms in the primitive cell, 10.92 Å³ per atom, 3.92 g/cm³", "Neighbours: Mn has 6 O (2 at 2.07, 2 at 2.11 and 2 at 2.25 Å). P has 4 O (3 at 1.52 and 1 at 1.58 Å). O1 has 2 P at 1.58 Å (180° apart). O2 has 1 P at 1.52 Å and 2 Mn at 2.11 Å. O3 has 1 P at 1.52 Å and 2 Mn at 2.07 and 2.25 Å. The shortest Mn–Mn distance is 3.20 Å.", "Formation energy: −2.150 eV per atom, from α-Mn (space group I-43m), black P (space group Cmce; measured enthalpies start from red P or else from white P, which lies higher) and O₂ molecules.", "Magnetism: antiferromagnetic, with no net moment. Spins are opposed in all of the Mn–Mn pairs at 3.20 Å and in all at 3.41 Å. The moments within atomic spheres, whose radii are about 0.4 of each atom's shortest bond and so grow with it, are Mn ±4.02 μB.", "This is the lowest state found from 12 collinear starts. On the structure relaxed from parallel spins, rougher runs with fewer k-points give the states these energies in meV per Mn, by the share of Mn–Mn pairs that are opposed: this order (all at 3.24 Å, all at 3.40 Å and all at 4.50 Å), −22; all at 3.24 Å, none at 3.40 Å and none at 4.50 Å, −18.0; all at 3.24 Å, all at 3.40 Å and none at 4.50 Å, −17.9; none at 3.24 Å, all at 3.40 Å and none at 4.50 Å, −14.1; parallel, 0. With each relaxed and with the full k-points, this state lies 23 meV per Mn below parallel spins. The list leaves out further states, from −13.9 up.", "Band gap (LDA): 1.95 eV, direct. That is in the zone of the magnetic cell, which is twice as large as the crystal's primitive cell and folds its bands."]}, "run_times": {"this_calculation": ["LDA single point, 16 runs (spin-polarised): from 5 s (11 atoms, 48 k-points, light settings) to 19 s (11 atoms, 360 k-points) on 4 vCPUs (Intel Xeon), summing to 2.5 min.", "LDA single point (22 atoms, 180 k-points, spin-polarised): 7 s on 16 vCPUs (AMD EPYC).", "LDA relaxation (11 atoms, 80 k-points, spin-polarised, 7 steps): 12 s on 4 vCPUs (Intel Xeon).", "LDA relaxation (22 atoms, 45 k-points, spin-polarised, 6 steps): 5 s on 16 vCPUs (AMD EPYC).", "LDA single point with band energies, 2 runs (22 atoms, 180 k-points, spin-polarised): 7 s (bands at 5 k-points) and 24 s (bands at 89 k-points) on 16 vCPUs.", "Together these used 22 vCPU-minutes."]}}